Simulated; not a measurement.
{"formula": "W5Mo", "space_group": "Cmmm", "property": "plasma frequency and Fermi velocity", "method": {"name": "r²SCAN", "program": "The DFT code and BoltzTraP2 26.3.1", "known_error": "In our tests on 28 metals, its plasma frequencies missed the measured ones by 13% in the median and were mostly too high, most of all in the magnets Fe and FeSn, at 1.7 and 2.6 times the measured."}, "notes": ["BoltzTraP2 interpolated the bands from 936 irreducible k-points. The sums over the Fermi surface are at 300 K, without spin–orbit coupling. The plasma frequency is Drude's, unscreened. All electrons are taken to have one mean free path λ, which isn't calculated. Correlations that make electrons heavier are left out."], "values": {"plasma_frequency_eV": 6.99, "rms_fermi_velocity_1e5_m_per_s": 8.6, "resistivity_times_mean_free_path_1e-16_ohm_m2": 9.22, "lowest_plasma_frequency_eV": 6.96, "highest_plasma_frequency_eV": 7.04, "resistivity_times_mean_free_path_along_best_axis_1e-16_ohm_m2": 9.12, "resistivity_times_mean_free_path_along_worst_axis_1e-16_ohm_m2": 9.36}, "structure": {"cell": {"a": 3.166, "b": 13.433, "c": 4.478}, "sites": [["W", "2a", 0, 0, 0], ["W", "4i", 0, 0.3335, 0], ["W", "4j", 0, 0.1666, 0.5], ["Mo", "2c", 0.5, 0, 0.5]], "relaxed_in": "r²SCAN", "starting_structure": "a calculated one from the Alexandria database"}, "ground_state": {"method": "r²SCAN", "program": "dft", "energy_above_hull_meV_per_atom": 8, "magnetic_order": "none"}, "notes_on_the_results": {"notes": ["The plasma frequency is 7.04 eV along b, 6.97 along a and 6.96 along c, with a root mean square of 6.99.", "The resistivity times λ is 9.12 × 10⁻¹⁶ Ω m² along a, 9.18 along c and 9.36 along b, with a harmonic mean of 9.22."]}, "run_times": {"this_property": ["r²SCAN single point with band energies, 3 runs (6 atoms, 450 k-points): from 16 s (bands at 156 k-points) to 18 s (bands at 320 k-points) on 4 vCPUs (AMD EPYC), summing to 52 s.", "r²SCAN single point with band energies, 2 runs (6 atoms, 450 k-points): 7 s (bands at 375 k-points) and 9 s (bands at 936 k-points) on 16 vCPUs.", "BoltzTraP2, band interpolation and Boltzmann transport, 3 runs (6 atoms): from 18 s (10 bands, 156 irreducible k-points) to 20 s (11 bands, 375 irreducible k-points) on 4 vCPUs (AMD EPYC), summing to 57 s.", "Together these used 12 vCPU-minutes."]}}